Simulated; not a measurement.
{"formula": "SrAu2InGa", "space_group": "I-4m2", "property": "Mössbauer parameters", "of": {"nucleus": "197Au"}, "method": {"name": "r²SCAN", "program": "dft", "known_error": "Those of linear gold(I) were 11 to 38% too small, and those of square-planar gold(III) up to 1.9 mm/s off, most of all where the measured one is near zero."}, "notes": ["Spin–orbit coupling is left out, which can move the gradients at and beside Au and In. In our tests it moved some heavy elements' by next to nothing, and Bi's in Bi₂Se₃ by over half.", "The line was fitted to shifts from −1.47 to +2.45 mm/s, so one outside that range may be further off."], "values": {"sites": {"Au": {"isomer_shift_mm_per_s": null, "quadrupole_splitting_mm_per_s": -1.09, "Vzz_1e21_V_per_m2": -10.3, "asymmetry": 0.09, "Vzz_axis": "along c (towards a neighbouring Au)"}}}, "structure": {"cell": {"a": 4.427, "c": 11.899}, "sites": [["Sr", "2a", 0, 0, 0], ["Au", "4e", 0, 0, 0.3839], ["In", "2c", 0, 0.5, 0.25], ["Ga", "2d", 0, 0.5, 0.75]], "relaxed_in": "r²SCAN", "starting_structure": "a calculated one from the Alexandria database"}, "ground_state": {"method": "r²SCAN", "program": "dft", "energy_above_hull_meV_per_atom": 46, "magnetic_order": "none"}, "notes_on_the_results": {"notes": ["The parameters are for atoms at rest. Velocities are for the γ ray of 77.3 keV. The splitting has the sign of eQVzz, for the ground level's tabulated quadrupole moment Q of +547 mb (Stone, IAEA, INDC(NDS)-0833, 2021).", "At Au the isomer shift comes out as +4.37 mm/s.", "By Löwdin's projections in the DFT code, Au's d orbitals hold 9.63 electrons, and dxy + dx²−y² − (dxz + dyz)/2 − dz² is −0.02, with z along the axis of Vzz. These counts move charge from anions to cations, so they compare only between sites with like neighbours, and to about 0.03 electron. A positive imbalance makes Vzz more positive, but uneven p orbitals, which aren't counted, often outweigh it.", "The isomer shift is against a source in Pt, from the density at the nucleus by a straight line that is fitted to the measured shifts of 12 sites. It misses those by nearly a fifth of their range, so the shift isn't given as a value."]}, "run_times": {"this_property": ["r²SCAN single point with electric field gradients (5 atoms, 4,000 k-points): 19 s on 4 vCPUs (AMD EPYC).", "r²SCAN single point with electric field gradients on a coarser k-mesh as a check (5 atoms, 1,600 k-points): 42 s on 4 vCPUs (Intel Xeon).", "r²SCAN single point (5 atoms, 864 k-points): 28 s on 4 vCPUs (Intel Xeon).", "Together these used 5.9 vCPU-minutes."]}}